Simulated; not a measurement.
{"material": "amorphous SiO₂/largely crystalline HfO₂ with an oxide layer of 50% In and 50% La, at 10.9×10¹⁴ cations/cm²", "family": "thinner and thicker dipole layers between amorphous silica and largely crystalline hafnia", "design": {"dopant": "In", "codopant": "La", "share": 50, "cations": 12}, "added_cations_1e14_per_cm2": {"In": 5.44, "La": 5.44}, "method": "Learned potentials made this structure. NEP89 quenched the two films, and PET-MAD relaxed them, and then, with every mass set to 25 u, melted the middle of the stack at 5000 K, held it at 3200 K for 4.5 ps, cooled it to 1400 K in 9 ps and then to 100 K, and relaxed it. r²SCAN at 500 eV (PAW, Γ point, dipole correction) then relaxed it for up to 12 steps, towards 0.12 eV/Å. Atoms tagged 0 stayed where the potentials put them, and those tagged 2 moved as one body. The undoped stacks' and crystalline oxides' values were calculated beforehand in the DFT code, with the same PAW files. A threshold shift is the vacuum step of a blank, which is the same stack with a layer of HfO₂, less this stack's. The blank's layer has as many cations as this one. What HSE06 adds to the blank is taken from a blank with eight. No cell was tested for whether bonds still join the silica to the hafnia.", "check_against_measurements": "At this dose the method failed its check. With La, Al and Y, mean shifts from the blank were 0.37 V off, where predicting no shift gives 0.29, though the three came out in the measured order. From the stack with no layer, which wasn't the check's zero, they were 0.20 V off. The measured values were interpolated or scaled from other doses, and the other elements and quantities are unchecked at this one. No measured shift was compared for In. Measured with La alone, in other stacks: −55 mV for each 10¹⁴/cm² (Suarez-Segovia et al., IEEE Electron Device Letters), and −0.35 V from a cap of unknown dose (Sato et al., VLSI Symposium 2008).", "limits": "There is no silicon channel, gate metal or fixed charge, and the layer was put at the interface by hand. The potentials have no explicit long-range electrostatics. PET-MAD's energies favour large dipoles more than r²SCAN's do, so it probably exaggerates differences between layers. The slab's free faces can set its gap. The melt's height is fixed by an assumed volume for each oxide, which the added thickness mostly repeats.", "note": "This is one small glass. Its step scatters from glass to glass by 0.6 to 1.2 V, depending on the layer, so only the mean of many is a prediction. A state's shares are as the DFT code divides it among the atoms, and another division would give other shares.", "zero_of_the_shifts": "The blank only adds HfO₂ to HfO₂, which should shift nothing, yet its vacuum step lies 0.41 ± 0.05 V from that of the stack with no layer, for an unknown cause. So the zero of these shifts is unsure by about that much, and those from the blank were mostly more negative than the measured ones.", "threshold_shift_of_all_cells_V": {"mean": -0.712, "standard_error": 0.066, "cells": 126, "mean_from_the_stack_with_no_layer": -0.309}, "r2SCAN": {"vacuum_step_hafnia_less_silica_eV": -1.417, "slab_gap_eV": 3.071, "highest_filled_state_shares": {"O": 0.96, "Si": 0.0, "Hf": 0.0, "In": 0.02, "La": 0.01}, "lowest_empty_state_shares": {"O": 0.57, "Si": 0.03, "Hf": 0.03, "In": 0.32, "La": 0.05}, "threshold_shift_V": 0.332, "largest_force_left_eV_per_angstrom": 1.262, "dopants": {"In": {"effective_coordination_number": 4.59, "oxygen_bond_angstrom": 2.114, "share_of_its_oxygens_on_Si": 0.65, "share_of_its_oxygens_on_Hf": 0.17}, "La": {"effective_coordination_number": 6.12, "oxygen_bond_angstrom": 2.47, "share_of_its_oxygens_on_Si": 0.52, "share_of_its_oxygens_on_Hf": 0.36}}, "Si_O_Si_bridges": 38, "oxygens_on_one_Si": 20, "O_O_bonds": 0}, "structure_from_the_learned_potentials": {"cell_angstrom": [10.5, 10.5, 31.0], "elements": "O O O Si O O Si O O Si Si Si O O Si Si O Si O Si O Si Si Si O O Si O Si O O O Si Si O O Si O O Si O O Si O O O O O O O O O O Si O Si Si O O Si O O O O O O O O Si O O O O O O O Hf Hf Hf Hf Hf Hf O Hf O Hf O O O O Hf O Hf O O O Hf O O Hf O O O O O O Hf Hf O O O O Hf Hf O O O O O O O O O O Hf O O O O O Hf Hf Hf Hf O Hf O Hf O O O O O Hf O O In O In O O O O O In O O La La La La O La In La O O O O In O In O O", "tags": "100100001000001110111101111100100010100001000010111100110001100001110101211222212111111212221122221122111111212121212111212221212211222212121221111111111111111111111111111111", "positions_angstrom": [[5.912, 9.8, 17.711], [1.394, 6.51, 7.622], [8.62, 4.161, 5.364], [2.214, 5.114, 15.338], [8.257, 10.079, 8.904], [5.277, 7.773, 5.836], [3.845, 8.242, 6.404], [9.301, 0.424, 6.802], [5.183, 8.422, 10.264], [4.896, 7.31, 9.114], [1.675, 0.043, 8.99], [8.517, 4.153, 8.492], [9.757, 8.275, 7.536], [2.667, 0.768, 7.953], [8.318, 0.202, 10.429], [0.893, 3.831, 12.653], [4.312, 2.116, 12.817], [6.628, 7.547, 6.69], [4.478, 6.006, 9.952], [5.921, 9.55, 16.095], [3.975, 2.226, 10.102], [6.816, 3.062, 17.095], [4.367, 3.67, 6.407], [6.1, 8.879, 11.504], [9.561, 9.932, 11.103], [1.92, 2.759, 11.868], [7.573, 3.153, 10.823], [2.397, 6.642, 11.347], [2.022, 5.938, 6.239], [6.277, 7.185, 8.257], [6.879, 10.294, 11.142], [3.202, 4.806, 6.272], [3.911, 0.792, 6.942], [8.727, 9.536, 7.453], [6.458, 2.601, 9.766], [3.847, 7.892, 8.008], [0.764, 6.565, 11.273], [3.892, 2.138, 5.984], [4.679, 3.568, 7.996], [0.535, 7.675, 8.342], [0.061, 2.708, 6.533], [8.474, 1.764, 10.953], [7.195, 4.681, 6.034], [7.486, 8.92, 6.622], [1.434, 8.998, 8.586], [0.747, 5.16, 5.522], [0.221, 7.521, 12.444], [3.81, 9.864, 6.161], [0.187, 7.006, 9.813], [1.593, 4.457, 13.969], [5.102, 9.374, 12.698], [3.794, 4.756, 15.432], [7.202, 4.192, 7.572], [10.064, 4.243, 6.184], [6.324, 4.021, 18.3], [3.859, 5.946, 11.466], [5.148, 2.332, 8.925], [7.341, 6.294, 5.973], [0.371, 0.977, 8.788], [3.545, 2.766, 11.545], [2.065, 0.074, 10.543], [2.702, 7.331, 5.65], [9.688, 4.899, 7.635], [8.979, 2.593, 8.609], [5.714, 4.137, 5.556], [4.586, 6.512, 12.778], [3.886, 4.342, 11.774], [8.276, 4.447, 10.052], [9.943, 1.676, 7.657], [7.208, 7.834, 12.034], [5.21, 1.019, 7.938], [7.384, 9.67, 15.465], [9.937, 0.795, 25.636], [8.554, 4.256, 19.813], [8.063, 3.697, 16.222], [1.188, 3.189, 23.62], [2.941, 4.606, 24.101], [1.188, 1.943, 25.208], [8.194, 7.188, 25.211], [9.953, 5.8, 20.251], [6.44, 4.607, 24.1], [9.882, 0.483, 20.418], [4.578, 9.023, 19.757], [8.269, 8.399, 21.492], [3.926, 3.911, 19.524], [4.683, 7.9, 18.04], [2.842, 7.056, 21.747], [8.199, 8.437, 23.628], [1.14, 4.465, 19.987], [1.19, 5.716, 23.821], [9.941, 9.852, 24.114], [1.192, 8.438, 23.628], [1.168, 3.015, 21.428], [10.022, 7.245, 21.716], [9.944, 8.484, 25.59], [2.939, 8.486, 25.584], [8.189, 1.941, 25.206], [2.938, 3.238, 25.576], [0.955, 9.694, 19.977], [8.346, 3.16, 21.49], [9.938, 3.237, 25.581], [4.689, 0.468, 23.817], [9.888, 9.701, 22.016], [7.945, 6.664, 20.557], [6.421, 9.171, 21.934], [2.99, 9.561, 21.945], [4.559, 8.193, 21.568], [2.893, 5.684, 20.222], [4.691, 5.72, 23.813], [1.986, 6.713, 15.336], [6.437, 3.237, 25.572], [2.96, 4.346, 21.934], [2.938, 9.854, 24.11], [6.713, 0.448, 19.247], [2.944, 6.043, 25.629], [6.401, 3.949, 21.64], [8.192, 0.464, 23.822], [9.954, 4.442, 21.972], [9.991, 5.858, 18.225], [6.947, 2.026, 14.142], [2.939, 0.798, 25.632], [10.018, 1.877, 21.895], [1.187, 0.466, 23.823], [4.687, 3.194, 23.617], [6.439, 9.855, 24.109], [8.046, 1.558, 20.349], [6.441, 6.044, 25.628], [4.978, 6.328, 20.667], [8.195, 3.188, 23.62], [8.192, 5.717, 23.817], [1.236, 8.345, 21.492], [4.488, 3.002, 21.282], [4.688, 1.944, 25.202], [4.692, 7.19, 25.207], [9.94, 6.042, 25.633], [9.941, 4.604, 24.105], [3.029, 9.116, 17.448], [1.191, 7.189, 25.212], [1.23, 6.996, 19.89], [6.442, 8.486, 25.581], [5.216, 1.403, 20.164], [4.69, 8.442, 23.625], [6.437, 0.797, 25.63], [6.569, 5.48, 19.649], [7.005, 3.757, 12.174], [7.304, 1.63, 17.75], [8.99, 8.561, 12.604], [5.456, 2.944, 16.199], [3.779, 3.57, 17.346], [10.043, 1.704, 16.025], [0.411, 9.548, 16.836], [2.192, 10.101, 14.227], [1.647, 4.417, 16.714], [2.786, 1.692, 17.451], [5.644, 0.666, 13.511], [2.809, 1.848, 21.35], [5.241, 8.039, 15.999], [0.886, 0.434, 12.414], [10.25, 3.483, 17.809], [1.142, 7.419, 17.537], [2.941, 0.354, 19.489], [6.318, 6.836, 18.312], [3.593, 8.18, 14.228], [2.206, 0.151, 16.199], [5.556, 4.093, 13.893], [3.337, 6.423, 18.339], [9.601, 10.097, 13.814], [4.821, 10.436, 15.283], [0.565, 1.905, 19.572], [8.834, 2.531, 14.57], [8.298, 9.635, 19.82], [9.309, 10.241, 15.847], [0.431, 4.989, 11.626], [10.232, 2.802, 13.088]]}, "structure_after_r2SCAN": {"cell_angstrom": [10.5, 10.5, 31.0], "elements": "O O O Si O O Si O O Si Si Si O O Si Si O Si O Si O Si Si Si O O Si O Si O O O Si Si O O Si O O Si O O Si O O O O O O O O O O Si O Si Si O O Si O O O O O O O O Si O O O O O O O Hf Hf Hf Hf Hf Hf O Hf O Hf O O O O Hf O Hf O O O Hf O O Hf O O O O O O Hf Hf O O O O Hf Hf O O O O O O O O O O Hf O O O O O Hf Hf Hf Hf O Hf O Hf O O O O O Hf O O In O In O O O O O In O O La La La La O La In La O O O O In O In O O", "tags": "100100001000001110111101111100100010100001000010111100110001100001110101211222212111111212221122221122111111212121212111212221212211222212121221111111111111111111111111111111", "positions_angstrom": [[5.422, 9.079, 17.421], [1.394, 6.51, 7.622], [8.62, 4.161, 5.364], [1.999, 4.929, 15.197], [8.257, 10.079, 8.904], [5.277, 7.773, 5.836], [3.845, 8.242, 6.404], [9.301, 0.424, 6.802], [5.113, 8.414, 10.245], [4.896, 7.31, 9.114], [1.675, 0.043, 8.99], [8.517, 4.153, 8.492], [9.757, 8.275, 7.536], [2.667, 0.768, 7.953], [8.248, 0.068, 10.442], [0.863, 3.805, 12.466], [4.067, 2.118, 12.744], [6.628, 7.547, 6.69], [4.437, 5.986, 9.888], [5.525, 8.834, 15.792], [3.939, 2.124, 10.015], [6.137, 2.464, 16.403], [4.367, 3.67, 6.407], [5.976, 8.882, 11.53], [9.466, 9.723, 11.062], [1.783, 2.744, 11.574], [7.62, 3.016, 10.839], [2.366, 6.616, 11.379], [2.022, 5.938, 6.239], [6.277, 7.185, 8.257], [6.799, 10.239, 11.096], [3.202, 4.806, 6.272], [3.911, 0.792, 6.942], [8.727, 9.536, 7.453], [6.426, 2.546, 9.85], [3.847, 7.892, 8.008], [0.719, 6.539, 11.239], [3.892, 2.138, 5.984], [4.679, 3.568, 7.996], [0.535, 7.675, 8.342], [0.061, 2.708, 6.533], [8.541, 1.636, 10.929], [7.195, 4.681, 6.034], [7.486, 8.92, 6.622], [1.434, 8.998, 8.586], [0.747, 5.16, 5.522], [0.157, 7.446, 12.441], [3.81, 9.864, 6.161], [0.165, 7.008, 9.79], [1.764, 4.41, 13.652], [4.836, 9.304, 12.603], [3.581, 4.638, 15.492], [7.202, 4.192, 7.572], [10.064, 4.243, 6.184], [5.473, 3.25, 17.695], [3.818, 5.846, 11.384], [5.148, 2.332, 8.925], [7.341, 6.294, 5.973], [0.371, 0.977, 8.788], [3.409, 2.694, 11.396], [2.047, 0.082, 10.543], [2.702, 7.331, 5.65], [9.688, 4.899, 7.635], [8.979, 2.593, 8.609], [5.714, 4.137, 5.556], [4.535, 6.288, 12.744], [3.838, 4.242, 11.562], [8.213, 4.372, 10.076], [9.943, 1.676, 7.657], [7.056, 7.79, 12.043], [5.21, 1.019, 7.938], [7.02, 8.849, 15.238], [9.155, 0.21, 25.184], [7.687, 3.759, 19.358], [7.083, 3.53, 15.57], [0.406, 2.603, 23.168], [2.158, 4.02, 23.649], [0.406, 1.357, 24.756], [7.411, 6.602, 24.759], [9.11, 5.285, 19.796], [5.658, 4.021, 23.648], [9.168, -0.07, 19.957], [3.763, 8.438, 19.308], [7.458, 7.846, 21.019], [3.421, 3.54, 19.197], [3.902, 7.341, 17.581], [2.056, 6.515, 21.344], [7.417, 7.851, 23.176], [0.407, 3.923, 19.563], [0.407, 5.13, 23.369], [9.158, 9.266, 23.662], [0.409, 7.852, 23.176], [0.428, 2.452, 20.986], [9.18, 6.695, 21.277], [9.161, 7.898, 25.138], [2.157, 7.9, 25.132], [7.407, 1.355, 24.754], [2.155, 2.653, 25.124], [0.189, 9.085, 19.479], [7.607, 2.61, 21.024], [9.156, 2.651, 25.129], [3.906, -0.118, 23.365], [9.12, 9.148, 21.55], [7.09, 6.138, 20.042], [5.637, 8.634, 21.507], [2.185, 9.013, 21.494], [3.797, 7.637, 21.116], [2.124, 5.178, 19.83], [3.909, 5.134, 23.361], [1.596, 6.489, 15.249], [5.654, 2.652, 25.12], [2.189, 3.776, 21.508], [2.155, 9.268, 23.658], [6.06, 0.005, 18.728], [2.162, 5.458, 25.177], [5.664, 3.382, 21.261], [7.409, -0.122, 23.37], [9.172, 3.882, 21.493], [9.307, 5.38, 17.783], [6.905, 1.201, 14.123], [2.156, 0.212, 25.18], [9.25, 1.314, 21.446], [0.405, -0.12, 23.371], [3.904, 2.608, 23.165], [5.656, 9.269, 23.657], [7.425, 1.11, 19.71], [5.658, 5.458, 25.176], [4.241, 5.798, 20.328], [7.413, 2.603, 23.168], [7.409, 5.131, 23.365], [0.438, 7.789, 21.06], [3.767, 2.456, 20.899], [3.905, 1.358, 24.75], [3.91, 6.604, 24.755], [9.158, 5.456, 25.181], [9.158, 4.018, 23.653], [2.303, 8.697, 17.004], [0.409, 6.603, 24.76], [0.404, 6.445, 19.52], [5.66, 7.9, 25.129], [4.553, 0.888, 19.706], [3.908, 7.856, 23.173], [5.654, 0.211, 25.178], [5.709, 4.789, 19.205], [7.238, 3.45, 12.354], [6.764, 1.055, 17.04], [8.857, 8.437, 12.633], [4.76, 2.22, 15.512], [3.348, 3.036, 17.015], [9.416, 1.741, 15.629], [-0.432, 9.484, 16.558], [1.912, 10.045, 13.961], [1.259, 3.945, 16.274], [2.201, 1.282, 17.187], [5.009, 0.571, 13.68], [2.104, 1.315, 20.92], [4.682, 7.427, 15.621], [0.611, 0.464, 12.256], [9.89, 3.091, 17.406], [0.31, 7.243, 17.248], [2.238, -0.206, 19.114], [5.397, 6.075, 17.865], [3.091, 7.989, 13.876], [1.394, -0.163, 15.916], [5.264, 4.085, 13.87], [2.467, 6.038, 18.018], [9.431, 10.014, 13.726], [4.4, 9.839, 15.186], [-0.069, 1.344, 19.198], [8.426, 2.618, 13.981], [7.53, 9.141, 19.401], [8.43, 10.378, 15.529], [0.34, 4.962, 11.476], [10.225, 2.821, 13.005]]}, "run_times": ["melt and quench of 2 cells with the learned potential PET-MAD, 64 runs (174 atoms): 2,218 to 4,965 s each on 4 vCPUs (AMD EPYC, Intel Xeon).", "r²SCAN relaxation, 128 runs (174 atoms): 149 to 1,180 s each on 16 vCPUs (AMD EPYC, Intel Xeon).", "HSE06 single point, 4 runs (174 atoms): 470 to 795 s each on 16 vCPUs (AMD EPYC, Intel Xeon)."]}